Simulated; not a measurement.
{"formula": "Sr2Fe3O3Se2", "space_group": "Pbam", "property": "surface energy and band edges", "of": {"face": "(1 0 0)", "termination": "Fe, with O at 0.18 Å beneath it as cut"}, "method": {"name": "r²SCAN on a slab, with HSE06 for the band edges that are marked so", "program": "dft", "known_error": "Magnets with a gap are untested, and on ten faces of other crystals ionisation energies were on average 0.8 eV too low in r²SCAN and 0.4 eV off in HSE06, and up to 1.7 and 1.1 too low."}, "notes": ["The slab was started in the crystal's magnetic order, and no other was tried at the face.", "The band edges are the crystal's own, and leave out the face's states in the gap.", "The moments are sizes, for each element's outermost atoms, however deep those lie. Each is within a sphere whose radius is about 0.4 of its atom's shortest bond, so a change in that bond at the face changes the value by that alone.", "The cut isn't flat, but goes round some atoms.", "The cut breaks 9.9 Sr–O (2.76 to 2.89 Å), 9.9 Sr–Se (3.12 to 3.14 Å), 4.9 Fe–O (2.10 Å) and 4.9 Fe–Se (2.78 to 2.79 Å) bonds per nm², for the two new faces together.", "The slab's atoms weren't shaken in DFT, so any distortion that orders the orbitals at the face may have been missed. In our tests with a U on six faces whose ions have a choice of orbitals, shaking lowered two surface energies, by 12 and 23%.", "The slab is bare and stoichiometric. A learned potential (PET-OMat) chose its cut and starting positions, from which r²SCAN relaxed it, with its middle held. A reconstruction may have been missed.", "The remaining notes are on the crystal's structure and ground state.", "r²SCAN can choose the wrong magnetic order, or give one to a crystal that really has none.", "r²SCAN puts the magnetic metals Cr, Fe and Co too low in energy beside many of their compounds, so this crystal's energy above the hull may be too high."], "caution": "The crystal's structure or ground state is in some doubt; see the notes after the results.", "values": {"surface_energy_J_per_m2": 0.89, "ionisation_energy_eV": 3.41, "electron_affinity_eV": 2.5, "ionisation_energy_hse06_eV": 4.42, "electron_affinity_hse06_eV": 1.2, "gap_at_face_eV": 0.57, "empty_surface_states_below_conduction_bottom_eV": 0.34, "tensile_surface_stress_averaged_over_directions_N_per_m": 1.2, "outer_atoms_move_out_from_slab_middle_A": {"Fe": -0.42}, "moment_within_spheres_of_topmost_atoms_μB": {"Fe": 3.04}, "their_moment_within_spheres_in_the_crystal_μB": {"Fe": 3.17}}, "structure": {"cell": {"a": 7.81, "b": 10.266, "c": 3.947}, "sites": [["Sr", "4g", 0.0914, 0.3493, 0], ["Fe", "2a", 0, 0, 0], ["Fe", "4h", 0.2435, 0.5868, 0.5], ["O", "2d", 0, 0.5, 0.5], ["O", "4g", 0.2329, 0.0824, 0], ["Se", "4h", 0.0988, 0.8348, 0.5]], "relaxed_in": "r²SCAN", "starting_structure": "a calculated one from the Open Quantum Materials Database", "slab": {"atoms": 120, "thickness_A": 23.4, "surface_cell": {"a": 7.89, "b": 11.0, "gamma": 111.0}}}, "ground_state": {"method": "r²SCAN", "program": "dft", "energy_above_hull_meV_per_atom": 101, "magnetic_order": "antiferromagnetic"}, "notes_on_the_results": {"notes": ["Another cut of this face gives 0.86 J/m².", "The remaining notes are on the crystal's structure and ground state.", "In its magnetic order, a distortion shifts atoms by up to 0.04 Å, which is averaged out in the structure that is given.", "Without a U, the gap in r²SCAN of a compound with moments on an open d shell can be several times too narrow."]}, "run_times": {"this_property": ["The learned potential PET-OMat, first guess at the structure, which DFT may not use (40 atoms): 13 s on 4 vCPUs (AMD EPYC).", "The learned potential PET-OMat, screening and relaxations of candidate slabs, 4 runs: from 1.8 min (at most 96 atoms, 1 face) to 8.7 min (at most 169 atoms, 10 faces) on 16 vCPUs (AMD EPYC), summing to 15 min.", "r²SCAN relaxation in a fixed cell, 10 runs (spin-polarised, cell with vacuum): from 5.2 min (80 atoms, 6 k-points, 7 steps) to 15 min (120 atoms, 9 k-points, 8 steps) on 16 vCPUs (AMD EPYC), summing to 88 min.", "r²SCAN single point, 19 runs (spin-polarised): from 59 s (40 atoms, 4×4×4 k-mesh) to 13 min (120 atoms, 12 k-points, cell with vacuum) on 16 vCPUs (AMD EPYC), summing to 99 min.", "r²SCAN single point with band energies, 7 runs (spin-polarised): from 23 s (40 atoms, 12 k-points, bands at 1 k-point) to 28 min (120 atoms, 12 k-points, bands at 17 k-points, cell with vacuum) on 16 vCPUs (AMD EPYC), summing to 1.7 h.", "HSE06 single point with band energies (40 atoms, 12 k-points, bands at 2 k-points, spin-polarised): 2.2 min on 32 vCPUs (AMD EPYC).", "HSE06 single point, 5 runs (80 atoms, 6 k-points, spin-polarised, cell with vacuum): 9.2 to 16 min each on 32 vCPUs, summing to 64 min.", "Together these used 116 vCPU-hours.", "These runs were for 5 cuts of its faces together."]}}